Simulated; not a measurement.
{"formula": "Cs2Na2TiTe4", "space_group": "C222", "property": "electric field gradients and quadrupole couplings", "method": {"name": "r²SCAN+rVV10", "program": "dft", "known_error": "In our tests on 74 crystals, 83 quadrupole couplings of various elements lay typically 10% from the measured ones, and within 25% four times in five, though small ones can be far off."}, "notes": ["The gradients are for atoms at rest. Vzz is the tensor's principal value of largest size. A coupling is the size of eQVzz/h, for the isotope's tabulated quadrupole moment Q (Stone, IAEA, INDC(NDS)-0833, 2021). A site's number counts its element's sites in the structure's order.", "Spin–orbit coupling is left out, which can move the gradients at and beside Te. In our tests it moved some heavy elements' by next to nothing, and Bi's in Bi₂Se₃ by over half.", "The remaining notes are on the crystal's structure and ground state.", "The gap in r²SCAN+rVV10 is typically 20 to 30% too narrow, by our tests."], "caution": "Some of these results are doubtful; see the notes after them.", "structure": {"cell": {"a": 7.166, "b": 14.748, "c": 7.039}, "sites": [["Cs", "4k", 0.25, 0.25, 0.2695], ["Na", "2a", 0, 0, 0], ["Na", "2c", 0.5, 0, 0.5], ["Ti", "2b", 0, 0.5, 0], ["Te", "8l", 0.209, 0.3921, 0.7916]], "relaxed_in": "r²SCAN+rVV10", "starting_structure": "a calculated one, made by putting other elements into a structure from the Materials Project or the Crystallography Open Database and relaxing it with the learned potential PET-OMat"}, "values": {"sites": {"Cs": {"Vzz_1e21_V_per_m2": 5.1, "asymmetry": 0.7, "isotope": "133Cs", "quadrupole_coupling_size_MHz": 0.423, "highest_NQR_line_MHz": 0.086}, "Na1": {"Vzz_1e21_V_per_m2": -0.79, "asymmetry": 0.05, "Vzz_axis": "along a", "isotope": "23Na", "quadrupole_coupling_size_MHz": 1.98, "highest_NQR_line_MHz": 0.989}, "Na2": {"Vzz_1e21_V_per_m2": -0.82, "asymmetry": 0.05, "Vzz_axis": "along c", "isotope": "23Na", "quadrupole_coupling_size_MHz": 2.07, "highest_NQR_line_MHz": 1.03}, "Ti": {"Vzz_1e21_V_per_m2": -1.0, "asymmetry": 0.05, "isotope": "49Ti", "quadrupole_coupling_size_MHz": 5.98, "highest_NQR_line_MHz": 1.28}, "Te": {"Vzz_1e21_V_per_m2": 4.0, "asymmetry": 0.8}}}, "ground_state": {"method": "r²SCAN+rVV10", "program": "dft", "energy_above_hull_meV_per_atom": 13, "magnetic_order": "none"}, "notes_on_the_results": {"notes": ["Where the asymmetry is near 1, Vzz's sign and axis say little."]}, "run_times": {"this_property": ["r²SCAN+rVV10 single point with electric field gradients (9 atoms, 120 k-points): 60 s on 4 vCPUs (Intel Xeon)."]}}